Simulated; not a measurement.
{"title": "I• breaking the Si–Si back bond of (*Si)₂SiI₂, on Si(100)-(2×1), with one H on each dimer atom (after 1 HI)", "sort": "a radical's attack on a back bond", "process": "chemical etching, by neutral molecules or atoms in a vacuum, with no ions, light or solvent", "equation": "(*Si)₂SiI₂ + I(g) → (*Si)SiI₃ + *Si•", "notation": "A star marks an atom that is bound to the rest of the solid, a dot a dangling bond, and (g) one molecule or atom in the gas.", "surface": "Si(100)-(2×1), with one H on each dimer atom. On the reacting Si atom, I took the place of H. The surface had already been through (*Si)₂(*SiH)SiI + HI(g) → (*Si)₂SiI₂ + *SiH₂. Each earlier step gave the lowest such product that a search found, whatever its barrier.", "molecules": ["I, iodine atom"], "series": [{"series": "A radical breaks one of a surface atom's bonds (the etchant: I; the atom's end groups: I₂; the atom's bonds to the solid: 2; the atom that the radical attacks: the reacting one; the earlier steps: 1 × HI; the kind of bond: one to the solid)", "what_changes": "the surface and its site, and where an atom has unlike bonds the one that breaks", "here": "Si(100)-(2×1), with one H on each dimer atom; site 1; (*Si)₂SiI₂; bond to *Si (a back bond)"}, {"series": "A radical breaks one of a surface atom's bonds (the etchant: I; the surface: Si(100)-(2×1), with one H on each dimer atom; the site: 1; the atom's end groups at first: I; the atom that the radical attacks: the reacting one; the kind of bond: one to the solid; the earlier steps' gas: HI)", "what_changes": "the number of earlier steps on that atom, and where an atom has unlike bonds the one that breaks", "here": "1, (*Si)₂SiI₂, bond to *Si (a back bond)"}, {"series": "A radical breaks one of a surface atom's bonds (the etchant: X; the surface: Si(100)-(2×1), with one H on each dimer atom; the site: 1; the bond: to *Si (a back bond); the atom's end groups: X₂; the atom's bonds to the solid: 2; the atom that the radical attacks: the reacting one; the earlier steps: 1 × HX)", "what_changes": "the halogen X", "here": "I"}], "method": {"slab": "The slab was cut from the bulk crystal, with 7 atomic layers and an H-capped back. The lowest 2 layers and their H are held. For this record DFT relaxed all but the 32 held atoms of the slab's 82 (Si₅₆H₂₄I₂), in a periodic cell of 10.87 by 10.87 Å at 90° (1.18 nm²) that is 27.5 Å high.", "dft": "Plane-wave PAW DFT, with a cutoff of 510 eV (around which the plane waves fade out), a 2×2 mesh of k-points shifted from Γ by 0.5 and 0.5 of a step, Gaussian smearing of 0.01 eV and a dipole correction. Each gas is one molecule in a box, at the same cutoff. Structures were converged on r²SCAN+rVV10's own forces, to 0.03 eV/Å unless a doubt says otherwise, by our optimiser, in which a learned potential only chooses the next point. Each energy is then a single point with a search for lower electronic states, magnetic ones included. The values in HSE06-D3(BJ), rev-vdW-DF2 and RPBE are such single points on r²SCAN+rVV10's structures, and not those methods' own minima or saddles. RPBE has no dispersion term, so can put a state that dispersion binds, as it does a large adsorbed molecule, far too high.", "search": "Paths were searched with the potential PET-MAD (PET-MAD-S 1.6, learned from r²SCAN without spin), with D3(BJ) added. From 2 choices of reacting atoms it relaxed 110 poses with the bonds half made, tried to climb from 4 of them to saddles, and drove the bonds from 10 other starts, and found 6 paths, repeats included. The lowest paths, if any, were then tried in DFT. Each saddle has a negative curvature in DFT, and was followed down on both sides. A lower path, or another reaction altogether, may exist. Any barrier between the gas and the path's start wasn't searched for in DFT. Beside those counts, a second search from 22 new starts, with another learned potential, offered DFT one further path. Paths that begin after some other reaction were refused. That was so for 5 of the first search's tries, so another reaction may come first. The lowest product was also sought by a second search, from new starts. Products with no other broken bond were also sought from every side of the bond. DFT's best path from those searches began with the radical already bound, with its top at -0.41 eV from the reactants apart in r²SCAN+rVV10. In a further try DFT led the etchant to the bond along 5 open lines, which PET-MAD had helped to choose. On a line, one of the etchant's atoms was held near points 0.2 Å apart while the rest relaxed roughly, and was then let go. Saddles were sought freely from the humps of any line that ended as asked. Of 5 starts, 5 gave the step's new bonds with no other change, and none took the etchant to another atom or bond. The path that is given came from that try.", "clusters": "A value “on a cluster” is the slab's in HSE06-D3(BJ), plus the named method's less HSE06-D3(BJ)'s on H12I3Si6, which is cut from each structure around the reacting atoms, with H on its 11 cut bonds. A gas is its own cluster. Those runs are the DFT code's, all-electron and scalar-relativistic, with the functionals in x2c-TZVPPall with added diffuse functions, and with no counterpoise correction. CCSD(T) is on restricted Hartree–Fock orbitals, with a frozen core and frozen natural orbitals, in x2c-TZVPPall, and MP2 adds the step to x2c-QZVPPall with diffuse functions, without extrapolating. Whatever the cluster leaves out, such as most of a molecule's binding by dispersion, stays the hybrid's. As a test of the cut, the change from r²SCAN+rVV10 to HSE06-D3(BJ) in the barrier differs by 0.09 eV between cluster and slab, or 42% of that value.", "zero_point_terms": "They are harmonic, from the vibrations of 10 atoms at and around the reacting bonds, with all the others held.", "warnings": "The optimiser's points go through the program's interface for dynamics, which can warn of a trajectory's energy whenever the search jumps to an unrelated structure. A real change of electronic state at a given structure shows against its single point, and is then listed as a doubt."}, "known_errors": ["For five abstractions of H from silanes and germane by H or Br atoms in the gas, whose measured activation energies are 0.03 to 0.22 eV, r²SCAN+rVV10 and HSE06-D3(BJ) gave no barrier, and CCSD(T) on r²SCAN+rVV10's paths was 67% too low, so all missed our mark. The highest step of one atom's removal didn't predict the measured activation energies of eight whole etches of Si and SiO₂, and missed our mark. Three of those, all by halogens or their atoms, had a stage for which no path to a stable product was found, and the other five were off by 0.8 eV on average (about 80%).", "In a random 44 steps with a whole barrier, a harder search from another seed moved that by a mean 0.04 eV (3%), and lowered no highest saddle by over 0.05 eV, but in two it found only a barrier 0.3 or 0.5 eV (5 or 48%) higher. Of eight with a partial or stray path, it lowered one by 1.05 eV (75% of those barriers' mean). Of 11 with no barrier, it gave a saddle in one. ", "Energies are electronic ones, extrapolated to no smearing, with no zero-point, thermal or entropy terms and no spin–orbit coupling. They hold for this slab and coverage, and the slab's size wasn't varied for this case.", "A surface that earlier steps prepared may not be in its lowest form. ", "A radical's barrier depends on the side from which it comes, and even a harder search can miss the best side. "], "doubts": ["Semilocal DFT spreads an unpaired electron too widely, which usually lowers a radical's barriers, and can remove them.", "Spin–orbit coupling is left out. It lowers a free halogen atom more than a bound one, so energies from the gas are too low, slightly for Cl and most for I.", "This is the flat monohydride, whereas a wafer that was last cleaned in HF is rougher and richer in H.", "Some of these results are doubtful; see the notes after them."], "reacting_bonds": {"mechanism_searched": "The radical binds to the reacting Si atom, and the bond parts. An attack on the bond's other atom is another step.", "site_and_mechanism": "directly", "bonds_to_form": ["Si49–I83"], "bonds_to_break": ["Si49–Si48"]}, "outcome": "Two saddles were found on the path. A free etchant may well be drawn to another atom first.", "values": [{"quantity": "barrier", "definition": "The energy of saddle 1 less that of the path's start. It's the path's largest rise from a minimum to a later saddle.", "eV": {"r²SCAN+rVV10": 0.22, "CCSD(T) on a cluster": 0.35, "HSE06-D3(BJ)": 0.32, "rev-vdW-DF2": 0.06, "RPBE": 0.29, "ωB97M-V on a cluster": 0.34}, "agreement": "The slab's 3 methods with dispersion span 0.26 eV, or 118% of r²SCAN+rVV10's value.", "zero_point_term_to_add_eV": {"r²SCAN+rVV10": -0.01}}, {"quantity": "saddle's energy from the gas", "definition": "The energy of saddle 1 less that of the reactants apart. It's negative where the saddle lies below the gas's level.", "eV": {"r²SCAN+rVV10": -0.36, "CCSD(T) on a cluster": -0.07, "HSE06-D3(BJ)": -0.32, "rev-vdW-DF2": -0.59, "RPBE": 0.14, "ωB97M-V on a cluster": -0.12}, "agreement": "The slab's 3 methods with dispersion agree on the sign, and span 0.27 eV, or 75% of r²SCAN+rVV10's value. RPBE, without dispersion, has the opposite sign to r²SCAN+rVV10.", "zero_point_term_to_add_eV": {"r²SCAN+rVV10": -0.01}}, {"quantity": "reverse barrier", "definition": "The energy of saddle 1 less that of the path's end. It's the largest such rise on the way back from the path's end.", "eV": {"r²SCAN+rVV10": 0.43, "CCSD(T) on a cluster": 0.53, "HSE06-D3(BJ)": 0.47, "rev-vdW-DF2": 0.2, "RPBE": 0.51, "ωB97M-V on a cluster": 0.47}, "agreement": "The slab's 3 methods with dispersion span 0.27 eV, or 63% of r²SCAN+rVV10's value.", "zero_point_term_to_add_eV": {"r²SCAN+rVV10": -0.01}}, {"quantity": "adsorption energy", "definition": "The energy of the path's start less that of the reactants apart. It's negative where the gas binds, before it reacts. Only places near the reacting sites were searched.", "eV": {"r²SCAN+rVV10": -0.59, "CCSD(T) on a cluster": -0.42, "HSE06-D3(BJ)": -0.64, "rev-vdW-DF2": -0.65, "RPBE": -0.15, "ωB97M-V on a cluster": -0.46}, "agreement": "The slab's 3 methods with dispersion agree on the sign, and span 0.06 eV, or 10% of r²SCAN+rVV10's value. RPBE, without dispersion, has the same sign as r²SCAN+rVV10.", "zero_point_term_to_add_eV": {"r²SCAN+rVV10": 0.01}}, {"quantity": "reaction energy", "definition": "The energy of the path's end less that of the reactants apart. It's negative where the step releases energy. The product is the minimum in which this path ends, and may not be the lowest.", "eV": {"r²SCAN+rVV10": -0.79, "CCSD(T) on a cluster": -0.6, "HSE06-D3(BJ)": -0.8, "rev-vdW-DF2": -0.79, "RPBE": -0.38, "ωB97M-V on a cluster": -0.59}, "agreement": "The slab's 3 methods with dispersion agree on the sign, and span 0.01 eV, or 1% of r²SCAN+rVV10's value. RPBE, without dispersion, has the same sign as r²SCAN+rVV10.", "zero_point_term_to_add_eV": {"r²SCAN+rVV10": 0.01}}], "notes": ["A separate search over sites and conformers found no product of this equation alone that lies more than 0.05 eV below this path's.", "In CCSD(T) on a cluster the atoms' moments differ much from r²SCAN+rVV10's in saddle 1.", "HSE06-D3(BJ)'s values, and those on a cluster that build on them, are less sure, since the program warned of saddle 2 (dispersion reference change).", "In HSE06-D3(BJ) the atoms' moments differ much from r²SCAN+rVV10's in saddle 1.", "In ωB97M-V on a cluster the atoms' moments differ much from r²SCAN+rVV10's in saddle 1."], "states": {"about": "All of these are r²SCAN+rVV10's, unless a key names another method. An atom's number is its place in the cell, and a bonded neighbour is any atom within about 1.3 times the sum of the covalent radii, which at a saddle can be a mere contact. Energies count from the surface before the step, with any arriving gas far away. An imaginary wavenumber is from DFT's curvature along a direction that the optimiser's model gave, so its size is a lower limit. Stiff vibrations are the harmonic ones above 1300 cm⁻¹, of the atoms around the reacting bonds alone. Bader's charges are left out where their basins were doubtful, and on a slab with covalent bonds between like atoms, where their signs can mislead. Löwdin's are on another scale, and are too positive by the electrons that their orbitals miss, as their mean shows. Atoms' moments are Hirshfeld's. A slab's gap and edges are those of the whole thin slab at its k-points, surface states and underside included, so they aren't the material's own. Those points omit Γ, so they can overstate even the slab's gap, and serve only to compare states. The dipole is the whole cell's, and is positive where its positive end is on top.", "in_order": [{"state": "the surface before the step", "is": "a minimum", "lengths_Å": {"Si49–Si48": 2.35}, "stiff_vibrations_per_cm": [2164], "bonded_neighbours_Å": {"Si48": "Si49 2.35, Si56 2.36, Si36 2.36, Si33 2.38", "Si49": "Si48 2.35, Si41 2.35, I80 2.46, I81 2.48"}, "loewdin_charges_e": {"Si48": 0.01, "Si49": 0.3, "mean of all atoms": 0.04}, "gap_eV": {"r²SCAN+rVV10": 1.73, "HSE06-D3(BJ)": 2.16}, "band_edges_from_the_vacuum_eV": {"r²SCAN+rVV10": {"highest_filled": -5.33, "lowest_empty": -3.6}, "HSE06-D3(BJ)": {"highest_filled": -5.58, "lowest_empty": -3.42}}, "dipole_e_Å": -0.02}, {"state": "the arriving gas", "is": "an atom of I", "bonded_neighbours_Å": {"I83": "none"}, "loewdin_charges_e": {"I83": 0.01, "mean of all atoms": 0.01}, "moments_muB": {"molecule": 1.0, "I83": 1.0}}, {"state": "the path's start", "is": "a minimum", "energy_eV": -0.59, "lengths_Å": {"Si49–I83": 4.09, "Si49–Si48": 2.35}, "stiff_vibrations_per_cm": [2167], "bonded_neighbours_Å": {"Si48": "Si36 2.34, Si49 2.35, Si56 2.35, Si33 2.39", "Si49": "Si48 2.35, Si41 2.37, I81 2.47, I80 2.52", "I83": "I80 3.20"}, "loewdin_charges_e": {"Si48": 0.01, "Si49": 0.29, "I83": -0.24, "mean of all atoms": 0.04}, "moments_muB": {"cell": 1.0, "I83": 0.64, "I80": 0.28}, "gap_eV": {"r²SCAN+rVV10": 0.62, "HSE06-D3(BJ)": 1.09}, "dipole_e_Å": -0.26, "other_bonds_since_the_reactants": "I80–I83 formed"}, {"state": "saddle 1", "is": "a saddle", "energy_eV": -0.36, "lengths_Å": {"Si49–I83": 3.2, "Si49–Si48": 2.38}, "angles_deg": {"Si48–Si49–I83": 151}, "imaginary_wavenumber_per_cm": 102, "stiff_vibrations_per_cm": [2191], "bonded_neighbours_Å": {"Si48": "Si36 2.35, Si56 2.36, Si33 2.38, Si49 2.38", "Si49": "Si48 2.38, Si41 2.41, I81 2.46, I80 2.56", "I83": "none"}, "loewdin_charges_e": {"Si48": 0.01, "Si49": 0.31, "I83": -0.31, "mean of all atoms": 0.04}, "gap_eV": {"r²SCAN+rVV10": 0.0, "HSE06-D3(BJ)": 0.17}, "dipole_e_Å": -0.37}, {"state": "intermediate 1", "is": "a minimum", "energy_eV": -0.51, "lengths_Å": {"Si49–I83": 2.64, "Si49–Si48": 2.53}}, {"state": "saddle 2", "is": "a saddle", "energy_eV": -0.42, "lengths_Å": {"Si49–I83": 2.57, "Si49–Si48": 2.87}, "angles_deg": {"Si48–Si49–I83": 156}, "imaginary_wavenumber_per_cm": 38, "stiff_vibrations_per_cm": [2202], "bonded_neighbours_Å": {"Si48": "Si36 2.36, Si56 2.36, Si33 2.37, Si49 2.87", "Si49": "I81 2.46, I80 2.56, I83 2.57, Si41 2.47, Si48 2.87", "I83": "Si49 2.57"}, "loewdin_charges_e": {"Si48": 0.04, "Si49": 0.31, "I83": -0.12, "mean of all atoms": 0.04}, "moments_muB": {"cell": 1.0, "Si48": 0.29}, "gap_eV": {"r²SCAN+rVV10": 0.25, "HSE06-D3(BJ)": 0.55}, "dipole_e_Å": -0.17}, {"state": "the path's end", "is": "a minimum", "energy_eV": -0.79, "lengths_Å": {"Si49–I83": 2.47, "Si49–Si48": 4.04}, "stiff_vibrations_per_cm": [2168], "bonded_neighbours_Å": {"Si48": "Si56 2.32, Si36 2.33, Si33 2.34", "Si49": "Si41 2.43, I83 2.47, I80 2.47, I81 2.49", "I83": "Si49 2.47"}, "loewdin_charges_e": {"Si48": -0.01, "Si49": 0.37, "I83": -0.05, "mean of all atoms": 0.04}, "moments_muB": {"cell": 1.0, "Si48": 0.49}, "gap_eV": {"r²SCAN+rVV10": 0.96, "HSE06-D3(BJ)": 1.27}, "dipole_e_Å": -0.09}]}, "structures": {"about": "Positions in Å of the reacting groups and the atoms that hold them, with the vacuum along +z. The minima and saddles are r²SCAN+rVV10's. The slab is periodic in its plane, so two bonded atoms may be printed a cell apart.", "the path's start": "Si33 -0.01 5.46 12.49; Si36 2.78 2.73 12.27; Si41 4.09 6.83 13.80; Si48 1.41 3.97 13.70; Si49 2.73 5.35 15.06; Si56 0.48 2.20 14.94; I80 0.87 6.01 16.62; I81 4.24 4.46 16.80; I83 2.71 8.31 17.87", "saddle 1": "Si33 -0.01 5.45 12.49; Si36 2.78 2.75 12.30; Si41 4.07 6.81 13.85; Si48 1.42 4.03 13.74; Si49 2.58 5.49 15.22; Si56 0.47 2.21 14.92; I80 0.47 5.67 16.66; I81 4.06 4.37 16.85; I83 2.85 8.26 16.79", "saddle 2": "Si33 -0.01 5.46 12.48; Si36 2.78 2.79 12.33; Si41 4.06 6.78 13.80; Si48 1.40 4.05 13.76; Si49 2.59 5.91 15.60; Si56 0.51 2.19 14.92; I80 0.28 5.49 16.62; I81 3.98 4.37 16.92; I83 2.82 8.12 16.90", "the path's end": "Si33 0.00 5.46 12.43; Si36 2.75 2.74 12.24; Si41 4.17 6.81 13.93; Si48 1.38 4.00 13.63; Si49 3.37 6.42 16.19; Si56 0.46 2.25 14.85; I80 1.20 5.37 16.74; I81 5.01 5.42 17.76; I83 3.06 8.69 17.10"}, "notes_on_the_results": {"doubts": ["One of the potential's lowest adsorbed complexes reacted as DFT relaxed it, by this step or another, so there may be a way with no barrier.", "In saddle 1 and intermediate 1 the total moment doesn't fit the number of electrons, since levels are partly filled over the k-points. That is no true spin state of one reacting site.", "The single point of saddle 1 has a force of 0.16 eV/Å, where the run that made its structure had 0.03.", "The program warned of the electronic state or energy of saddle 1 (changed spin).", "The program warned of the electronic state or energy of saddle 2 (changed spin).", "The program warned of the electronic state or energy of the path's end (changed spin)."]}, "run_times": ["r²SCAN+rVV10 relaxation, with the learned potential PET-MAD choosing the steps, 11 runs (80 to 83 atoms): 21 to 399 s each on 16 vCPUs (AMD EPYC, Intel Xeon).", "r²SCAN+rVV10 single point, with a search for lower electronic states, 19 runs (80 to 83 atoms): 52 to 488 s each on 16 vCPUs (AMD EPYC, AMD EPYC 9755, Intel Xeon, Intel Xeon 6975P-C).", "search for the lowest product with the learned potential PET-MAD and D3(BJ), 2 runs (82 to 83 atoms): 178 to 295 s each on 16 vCPUs (AMD EPYC).", "r²SCAN+rVV10 relaxation of a molecule in the DFT code, with the learned potential PET-MAD choosing the steps, 2 runs (1 to 2 atoms): 13 to 49 s each on 8 vCPUs (AMD EPYC).", "r²SCAN+rVV10 single point of a molecule in the DFT code, with a search for lower electronic states, 2 runs (1 to 2 atoms): 13 to 74 s each on 8 vCPUs (AMD EPYC).", "relaxations with the learned potential PET-MAD and D3(BJ) (82 atoms): 129 s on 8 vCPUs (AMD EPYC).", "search for the step's paths with the learned potential PET-MAD and D3(BJ) (83 atoms): 2,722 s on 16 vCPUs (AMD EPYC).", "starts for a second search with the learned potential PET-MAD and D3(BJ) (83 atoms): 124 s on 8 vCPUs (AMD EPYC).", "searches for saddles and their ends with a learned potential, and not DFT (83 atoms): 64 s on one shared H100.", "single points on a second search's paths with the learned potential PET-MAD and D3(BJ) (83 atoms): 90 s on 4 vCPUs (Intel Xeon).", "r²SCAN+rVV10 search for saddles and their ends in the DFT code, with the learned potential PET-MAD choosing the steps, 2 runs (83 atoms): 2,280 to 3,979 s each on 16 vCPUs (Intel Xeon).", "first guesses at the step's saddles with the learned potential PET-MAD and D3(BJ) (83 atoms): 185 s on 16 vCPUs (AMD EPYC).", "relaxations with a learned potential, and not DFT (83 atoms): 36 s on one shared H100.", "checks of the proposed structures with the learned potential PET-MAD and D3(BJ) (83 atoms): 26 s on 8 vCPUs (AMD EPYC).", "rev-vdW-DF2 single point of a molecule in the DFT code, with a search for lower electronic states (1 atoms): 57 s on 8 vCPUs (AMD EPYC).", "RPBE single point of a molecule in the DFT code, with a search for lower electronic states (1 atoms): 26 s on 8 vCPUs (AMD EPYC).", "HSE06-D3(BJ) single point of a molecule in the DFT code, with a search for lower electronic states (1 atoms): 38 s on 8 vCPUs (AMD EPYC).", "rev-vdW-DF2 single point, with a search for lower electronic states (82 atoms): 32 s on 16 vCPUs (AMD EPYC).", "RPBE single point, with a search for lower electronic states (82 atoms): 31 s on 16 vCPUs (AMD EPYC).", "HSE06-D3(BJ) single point, with a search for lower electronic states (82 atoms): 21 s on one H100.", "rev-vdW-DF2 single points on 3 structures in the DFT code, with a search for lower electronic states (83 atoms): 591 s on 16 vCPUs (Intel Xeon).", "RPBE single points on 3 structures in the DFT code, with a search for lower electronic states (83 atoms): 182 s on 16 vCPUs (AMD EPYC).", "HSE06-D3(BJ) single points on 3 structures in the DFT code, with a search for lower electronic states (83 atoms): 62 s on one H100.", "r²SCAN+rVV10 force constants by finite differences in the DFT code, 8 runs (82 to 83 atoms): 280 to 2,132 s each on 16 vCPUs (AMD EPYC, Intel Xeon).", "r²SCAN+rVV10 force constants by finite differences in the DFT code (1 atoms): 93 s on 8 vCPUs (AMD EPYC).", "search for open lines to the bond with the learned potential PET-MAD and D3(BJ) (83 atoms): 546 s on 16 vCPUs (AMD EPYC).", "r²SCAN+rVV10 search for a direct attack in the DFT code, with the learned potential PET-MAD choosing the steps, 5 runs (83 atoms): 1,993 to 4,661 s each on 16 vCPUs (AMD EPYC, Intel Xeon).", "search for an intact product with the learned potential PET-MAD and D3(BJ) (83 atoms): 258 s on 16 vCPUs (AMD EPYC).", "rev-vdW-DF2 single points on 4 structures in the DFT code, with a search for lower electronic states (83 atoms): 561 s on 16 vCPUs (Intel Xeon).", "RPBE single points on 4 structures in the DFT code, with a search for lower electronic states (83 atoms): 400 s on 16 vCPUs (Intel Xeon).", "HSE06-D3(BJ) single points on 4 structures in the DFT code, with a search for lower electronic states (83 atoms): 69 s on one H100.", "single points of a molecule or a capped cluster in HSE06-D3(BJ), ωB97M-V, r²SCAN+rVV10, in a triple-zeta basis, in the DFT code, 6 runs (1 to 21 atoms): 7 to 223 s each on 8 vCPUs (AMD EPYC, Intel Xeon).", "CCSD(T) of a molecule or a capped cluster in a triple-zeta basis, with MP2 in a quadruple-zeta one, in the DFT code, 5 runs (20 to 21 atoms): 58 to 2,442 s each on 32 vCPUs (AMD EPYC, Intel Xeon).", "CCSD(T) of a molecule or a capped cluster in a triple-zeta basis, with MP2 in a quadruple-zeta one, in the DFT code (1 atoms): 23 s on 8 vCPUs (Intel Xeon)."]}